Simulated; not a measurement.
{"material": "amorphous Sb₂₂Si₈Te₄₆.₉Se₂₃.₁", "family": "chalcogenide glasses", "design": {"Ge": 0, "As": 0, "Sb": 22, "Si": 8, "Ga": 0, "chalcogens": {"Te": 67, "Se": 33}}, "nominal_atomic_percent": {"Sb": 22, "Si": 8, "Te": 46.9, "Se": 23.1}, "method": "One small cell of this glass, which a learned potential quenched from the melt. r²SCAN-D3 in the DFT code relaxed the atoms without spin, in a cell whose volume the potential had set, and HSE06 was run on the result. A gap lies between a cell's highest filled and lowest empty levels at Γ. The gap without tail states leaves about four orbitals per hundred atoms out of each band. The formation energy is from the elements' crystals, with no correction. The quench is many orders of magnitude faster than any real melt's, and the glass has no hydrogen or pores, so a deposited film may be denser or lighter. This composition may crystallise or unmix when it is really melted. In tests r²SCAN-D3 lowered the potential's resting cells by 20 to 75 meV/atom, so the potential's structures are approximate. No glass with Sb and without Ge was compared with measurements. In such selenides this potential has given Sb four Se at 2.72 Å, where measured Ge–Ga–Sb–Se glasses have three at 2.58 Å, so this network may be its artefact.", "check_against_measurements": "None of these values has been checked against measurements.", "atoms_in_the_cell": {"Sb": 18, "Se": 18, "Si": 6, "Te": 38}, "shows_crystalline_order": false, "formation_energy_ev_per_atom": -0.083, "r2scan_gap_ev": 0.707, "r2scan_gap_without_tail_states_ev": 1.217, "hse06_gap_ev": 1.051, "hse06_gap_without_tail_states_ev": 1.579, "relaxation": {"converged": true, "steps": 18, "energy_change_ev": -3.138, "largest_force_left_ev_per_angstrom": 0.041}, "structure_from_the_learned_potential": {"cubic_cell_side_angstrom": 13.981, "positions_angstrom": {"Sb": [[9.781, 4.439, 7.776], [2.098, 7.025, 13.074], [13.963, 3.837, 11.097], [13.839, 12.165, 8.203], [10.386, 9.878, 1.953], [9.53, 13.971, 1.007], [11.281, 1.821, 4.774], [4.165, 3.696, 10.999], [4.785, 13.193, 11.696], [5.301, 4.98, 7.664], [3.78, 11.373, 1.568], [1.277, 0.855, 13.464], [2.047, 8.486, 4.327], [2.636, 12.492, 4.993], [10.34, 8.586, 6.534], [7.717, 10.528, 11.753], [12.352, 6.724, 0.056], [10.69, 5.905, 3.462]], "Se": [[6.082, 5.298, 10.107], [7.958, 0.413, 5.147], [6.936, 12.642, 13.033], [10.734, 4.793, 1.116], [3.729, 8.224, 9.907], [7.461, 10.913, 6.531], [6.165, 1.661, 10.647], [6.812, 2.919, 7.097], [3.527, 2.967, 8.393], [1.734, 1.713, 11.067], [2.385, 11.494, 8.834], [7.002, 11.792, 2.966], [10.089, 4.409, 10.478], [10.212, 9.246, 9.039], [7.379, 1.407, 1.688], [0.565, 8.24, 8.056], [9.959, 8.378, 13.455], [4.993, 13.653, 7.58]], "Si": [[6.796, 12.381, 8.195], [5.471, 1.716, 8.475], [6.587, 0.043, 3.329], [2.571, 9.299, 8.286], [8.14, 7.43, 0.48], [8.322, 12.164, 4.814]], "Te": [[8.256, 7.621, 9.503], [4.896, 5.391, 4.037], [7.84, 4.955, 13.97], [1.971, 5.871, 10.431], [10.617, 12.889, 7.511], [7.819, 7.021, 6.808], [0.888, 12.232, 12.37], [9.171, 3.689, 4.552], [4.041, 9.154, 6.21], [11.843, 6.204, 6.949], [0.523, 0.001, 6.124], [13.447, 9.945, 6.426], [13.874, 3.617, 8.239], [4.158, 0.689, 3.809], [9.826, 1.7, 12.739], [5.703, 10.622, 9.691], [12.13, 11.678, 0.51], [10.74, 11.602, 4.411], [3.215, 10.764, 12.792], [4.268, 3.625, 1.969], [11.09, 11.726, 11.929], [13.323, 3.831, 4.529], [0.695, 4.912, 0.325], [11.928, 0.396, 11.561], [0.806, 2.136, 2.929], [6.21, 8.762, 13.424], [8.273, 7.577, 3.037], [2.281, 5.709, 4.847], [11.913, 1.284, 2.023], [11.585, 2.081, 8.046], [12.664, 8.271, 2.609], [5.009, 5.228, 13.794], [3.853, 8.588, 2.142], [13.905, 8.705, 12.424], [8.622, 13.769, 9.221], [1.213, 11.849, 2.622], [4.029, 0.777, 0.027], [11.863, 6.143, 10.967]]}}, "structure_relaxed_by_dft": {"cubic_cell_side_angstrom": 13.981, "positions_angstrom": {"Sb": [[9.504, 4.866, 7.296], [2.147, 6.956, 12.261], [13.66, 3.638, 11.069], [0.541, 12.249, 8.248], [10.296, 10.15, 1.928], [9.876, 13.842, 1.496], [10.921, 2.374, 4.701], [3.772, 3.435, 10.973], [4.868, 13.276, 11.821], [5.249, 5.04, 7.789], [3.73, 10.389, 1.817], [1.313, 0.627, 13.585], [1.567, 7.654, 4.282], [3.184, 12.611, 4.854], [10.502, 9.621, 7.11], [7.877, 10.719, 12.062], [12.392, 6.977, 13.762], [10.717, 6.34, 3.456]], "Se": [[5.72, 5.109, 10.364], [8.13, 0.463, 5.499], [6.832, 12.686, 13.368], [10.87, 5.211, 0.967], [3.877, 7.621, 9.019], [7.599, 10.824, 6.624], [6.31, 1.434, 10.78], [6.919, 2.909, 7.384], [3.539, 2.548, 8.469], [1.352, 1.463, 11.117], [2.77, 11.021, 8.711], [6.931, 12.046, 3.238], [9.562, 5.096, 10.143], [9.925, 9.198, 9.63], [7.641, 1.563, 1.934], [0.611, 8.18, 7.556], [9.98, 8.603, 13.468], [5.123, 13.452, 7.789]], "Si": [[6.913, 12.154, 8.402], [5.607, 1.555, 8.618], [6.762, 0.353, 3.596], [2.766, 8.975, 7.679], [8.216, 7.54, 0.487], [8.411, 12.264, 4.971]], "Te": [[8.219, 7.218, 9.96], [5.008, 5.204, 4.181], [8.017, 5.081, 13.97], [1.711, 5.3, 9.948], [10.952, 12.274, 8.365], [7.351, 7.061, 7.218], [1.152, 11.969, 12.482], [8.76, 4.161, 4.442], [3.791, 9.001, 5.331], [11.602, 6.659, 6.705], [1.118, 0.043, 6.155], [13.528, 10.201, 6.397], [13.578, 2.857, 8.188], [4.428, 1.126, 4.22], [9.561, 1.358, 13.065], [6.015, 10.375, 9.958], [12.163, 11.887, 0.537], [10.825, 11.871, 4.412], [3.487, 10.653, 12.967], [4.613, 3.634, 1.916], [11.545, 11.863, 11.732], [13.018, 4.318, 4.589], [0.762, 5.013, 13.823], [11.815, 0.652, 11.684], [0.192, 2.295, 2.971], [6.258, 8.643, 13.29], [8.187, 7.902, 3.008], [2.39, 5.06, 5.024], [11.819, 1.982, 1.474], [10.958, 2.226, 7.77], [12.495, 8.606, 2.732], [5.169, 5.273, 13.758], [2.579, 7.834, 1.62], [0.058, 8.632, 11.398], [8.696, 13.574, 9.455], [1.588, 12.027, 2.599], [4.048, 0.712, 0.135], [12.17, 6.587, 10.787]]}}, "run_times": ["a learned potential's quench at 0.5 K/ps in LAMMPS, 4 melts to a run, 4 runs (399 to 401 atoms): 5,829 to 6,168 s each on 4 vCPUs (AMD EPYC).", "a learned potential's quench of 6 small cells in LAMMPS (81 atoms): 359 s on 4 vCPUs (AMD EPYC).", "r²SCAN-D3 relaxation, 6 runs (80 to 83 atoms): 243 to 746 s each on 16 vCPUs (AMD EPYC, Intel Xeon).", "r²SCAN-D3 single point, 6 runs (80 to 83 atoms): 10 to 30 s each on 16 vCPUs (AMD EPYC, Intel Xeon).", "HSE06 single point, 6 runs (80 to 83 atoms): 42 to 90 s each on 16 vCPUs (AMD EPYC, Intel Xeon)."]}